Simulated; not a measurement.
{"formula": "C6H4CuN5", "space_group": "P-1", "property": "surface energy and band edges", "of": {"face": "(0 1 1)", "termination": "half a plane of H, with H at 0.30 Å beneath it as cut"}, "method": {"name": "r²SCAN+rVV10 on a slab, with HSE06 for the band edges that are marked so", "program": "dft", "known_error": "In our tests on ten faces, ionisation energies were on average 0.4 eV off in HSE06 and 0.8 in r²SCAN, and up to 1.1 and 1.7 too low (MgO), and seven faces' affinities 0.3 and 0.4 eV off on average, and up to 0.9 and 1.2; the surface energy is untested."}, "notes": ["Layers, chains or molecules can stay where the learned potential left them, with forces under the limit, so the outer atoms' moves are unsure.", "The cut leaves half of one plane on each side, and a face that ends in a whole plane can have very different values.", "The cut breaks no bond between nearest neighbours.", "The slab is bare and stoichiometric. A learned potential (PET-OMat) chose its cut and starting positions, from which r²SCAN+rVV10 relaxed it, with its middle held. A reconstruction may have been missed.", "The remaining notes are on the crystal's structure and ground state.", "The gap in r²SCAN+rVV10 is typically 20 to 30% too narrow, by our tests."], "structure": {"cell": {"a": 5.751, "b": 7.613, "c": 7.973, "alpha": 69.9, "beta": 76.37, "gamma": 84.86}, "sites": [["Cu", "2i", 0.2261, 0.3663, 0.1181], ["C", "2i", 0.0476, 0.0711, 0.6925], ["C", "2i", 0.1393, 0.6389, 0.5525], ["C", "2i", 0.1613, 0.9103, 0.806], ["C", "2i", 0.1756, 0.1623, 0.515], ["C", "2i", 0.1838, 0.8676, 0.2534], ["C", "2i", 0.2767, 0.7186, 0.3782], ["N", "2i", 0.0575, 0.7464, 0.9158], ["N", "2i", 0.0844, 0.302, 0.3933], ["N", "2i", 0.2382, 0.6358, 0.9742], ["N", "2i", 0.3962, 0.9031, 0.796], ["N", "2i", 0.4408, 0.7314, 0.9016], ["H", "2i", 0.2063, 0.5242, 0.6554], ["H", "2i", 0.2895, 0.9358, 0.1178], ["H", "2i", 0.3541, 0.1151, 0.4669], ["H", "2i", 0.4556, 0.6665, 0.3396]], "relaxed_in": "r²SCAN+rVV10", "starting_structure": "a measured one from the Crystallography Open Database", "slab": {"atoms": 96, "thickness_A": 18.8, "surface_cell": {"a": 5.75, "b": 8.93, "gamma": 97.7}}}, "values": {"surface_energy_J_per_m2": 0.12, "cleavage_energy_meV_per_A2": 15.5, "ionisation_energy_eV": 4.12, "electron_affinity_eV": 2.22, "ionisation_energy_hse06_eV": 4.86, "electron_affinity_hse06_eV": 1.81, "gap_at_face_eV": 1.9, "tensile_surface_stress_averaged_over_directions_N_per_m": 0.1, "outer_atoms_move_out_from_slab_middle_A": {"H": 0.05}}, "ground_state": {"method": "r²SCAN+rVV10", "program": "dft", "energy_above_hull_meV_per_atom": 272, "magnetic_order": "none"}, "notes_on_the_results": {"notes": ["The remaining notes are on the crystal's structure and ground state.", "Its volume ends 6% smaller than in the measured structure from which it began. The calculation leaves out thermal and zero-point expansion."]}, "run_times": {"this_property": ["The learned potential PET-OMat, first guess at the structure, which DFT may not use (32 atoms): 21 s on 4 vCPUs (AMD EPYC).", "The learned potential PET-OMat, screening and relaxations of candidate slabs, 4 runs: from 4.7 min (at most 128 atoms, 1 face) to 12 min (at most 128 atoms, 15 faces) on 16 vCPUs, summing to 29 min.", "r²SCAN+rVV10 relaxation in a fixed cell, 5 runs (cell with vacuum): from 27 s (96 atoms, 6 k-points, 7 steps) to 3.4 min (192 atoms, 4 k-points, 19 steps) on 16 vCPUs, summing to 7.9 min.", "r²SCAN+rVV10 single point, 4 runs: from 15 s (32 atoms, 48 k-points) to 58 s (64 atoms, 12 k-points, cell with vacuum) on 4 vCPUs, summing to 2.4 min.", "r²SCAN+rVV10 single point, 6 runs: from 6 s (32 atoms, 54 k-points) to 70 s (192 atoms, 6 k-points, cell with vacuum) on 16 vCPUs, summing to 2.8 min.", "r²SCAN+rVV10 single point with band energies, 3 runs: from 10 s (32 atoms, 36 k-points, bands at 1 k-point) to 2.3 min (192 atoms, 6 k-points, bands at 17 k-points, cell with vacuum) on 16 vCPUs (Intel Xeon), summing to 3.9 min.", "HSE06 single point with band energies (32 atoms, 36 k-points, bands at 2 k-points): 37 s on 16 vCPUs (AMD EPYC).", "HSE06 single point, 2 runs (cell with vacuum): 63 s (64 atoms, 6 k-points) and 73 s (128 atoms, 2 k-points) on 16 vCPUs (Intel Xeon).", "Together these used 12 vCPU-hours.", "These runs were for 3 cuts of its faces together."]}}